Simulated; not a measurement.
{"formula": "Mn2TiSi", "space_group": "P4/mmm", "property": "plasma frequency and Fermi velocity", "method": {"name": "r²SCAN", "program": "The DFT code and BoltzTraP2 26.3.1", "known_error": "In our tests on 28 metals, its plasma frequencies missed the measured ones by 13% in the median and were mostly too high, most of all in the magnets Fe and FeSn, at 1.7 and 2.6 times the measured."}, "notes": ["BoltzTraP2 interpolated the bands from 364 irreducible k-points. The sums over the Fermi surface are at 300 K, without spin–orbit coupling. The plasma frequency is Drude's, unscreened. All electrons are taken to have one mean free path λ, which isn't calculated. Correlations that make electrons heavier are left out.", "These are the figures of the magnetic order that is given, and can change much with that order.", "The remaining notes are on the crystal's structure and ground state.", "r²SCAN can give a metal moments that are too large, or that the real one lacks, and can choose the wrong order."], "caution": "The crystal's structure or ground state is in some doubt; see the notes after the results.", "values": {"plasma_frequency_eV": 4.14, "rms_fermi_velocity_1e5_m_per_s": 3.61, "resistivity_times_mean_free_path_1e-16_ohm_m2": 11.6, "lowest_plasma_frequency_eV": 3.29, "highest_plasma_frequency_eV": 5.46, "resistivity_times_mean_free_path_along_best_axis_1e-16_ohm_m2": 8.45, "resistivity_times_mean_free_path_along_worst_axis_1e-16_ohm_m2": 14.3, "spin_polarisation_of_current_percent": 11}, "structure": {"cell": {"a": 3.913, "c": 3.292}, "sites": [["Mn", "2e", 0, 0.5, 0.5], ["Ti", "1a", 0, 0, 0], ["Si", "1c", 0.5, 0.5, 0]], "relaxed_in": "r²SCAN", "starting_structure": "a calculated one from the Open Quantum Materials Database"}, "ground_state": {"method": "r²SCAN", "program": "dft", "energy_above_hull_meV_per_atom": 121, "magnetic_order": "ferrimagnetic"}, "notes_on_the_results": {"notes": ["The plasma frequency is 3.29 eV in the ab plane and 5.46 along c, with a root mean square of 4.14.", "The resistivity times λ is 14.3 × 10⁻¹⁶ Ω m² in the ab plane and 8.45 along c, with a harmonic mean of 11.6.", "The mean plasma frequency is 3.08 eV for the majority spin and 2.77 eV for the minority spin, which add in squares. In these sums the two spins have 0.16 and 0.47 states per eV and atom, with root-mean-square velocities of 5.33 and 2.79 × 10⁵ m/s. With one relaxation time, the current's spin polarisation is 11%, in favour of the majority spin.", "The remaining notes are on the crystal's structure and ground state.", "Another structure of this formula, one from the Materials Project in space group Fm-3m, lies 31 meV per atom below the crystal."]}, "run_times": {"this_property": ["r²SCAN single point with band energies (4 atoms, 4,032 k-points, bands at 144 k-points, spin-polarised): 28 s on 4 vCPUs (AMD EPYC).", "r²SCAN single point with band energies, 2 runs (4 atoms, 4,032 k-points, spin-polarised): 11 s (bands at 320 k-points) and 14 s (bands at 364 k-points) on 16 vCPUs (AMD EPYC).", "BoltzTraP2, band interpolation and Boltzmann transport, 2 runs (4 atoms, 9 bands): 5 s (144 irreducible k-points) and 6 s (364 irreducible k-points) on 4 vCPUs (AMD EPYC).", "Together these used 9.3 vCPU-minutes."]}}